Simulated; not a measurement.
{"material": "amorphous In₀.₆Sr₀.₄O₁.₃ on 4H-SiC", "family": "amorphous insulators on GaN and silicon carbide", "design": {"channel": "4H-SiC", "host": "In", "guest": "Sr", "share": 0.4, "nitrogen": 0}, "what": "one periodic stack of amorphous In₀.₆Sr₀.₄O₁.₃ and 4H-SiC(0001), with two interfaces", "formula": "In26Sr17C120H24O68Si120", "method": "Quenched from the melt with the learned potential PET-MAD, and partly relaxed in r²SCAN with the channel's inner planes held. The barriers use this stack's line-up, HSE06 edges for the channel, and dielectric-dependent PBE0 edges for the vibrating glass. The channel is two mirrored halves, whose backs are capped with hydrogen and face each other across a gap.", "check_against_measurements": {"summary": "Barriers for holes were compared with 18 photoemission values from three groups, mostly of simple oxides on GaN. A change of insulator within one group's values was 0.63 eV off, against 1.03 eV for predicting no change, but among the metal oxides alone it was hardly better than predicting no change. Barriers for electrons failed the same check (1.6 eV off, no better than no change), and oxynitrides, the interface's own dipole and the other properties are unchecked.", "properties": {"barrier for holes": {"bar": "missed, with an error in a change of 0.63 eV, where 0.5 was allowed and predicting no change gives 1.03", "least_change_taken_as_resolved": "0.65 eV"}}, "failed": {"barrier for electrons": "an error in a change of 1.63 eV, against a bar of 0.50 and 1.60 for predicting no change"}}, "known_limit": "Against 12 measured cases on GaN and SiC, ten of this method's conduction edges were within about 0.8 eV, as often high as low. MgO's was about 3 eV too low, and that of an oxide of Al and Ti 1.5 eV too high. So a change in the barrier for electrons between insulators was no better than predicting none.", "caveats": ["By our own rule, a cell is partly crystallised if its cations' strongest Bragg peak is over half a perfect crystal's. Glassy ones have 0.15 to 0.4 of it, and some lie between.", "The hybrid's gaps of these glasses can miss those of real films by about 2 eV either way. Silica's is 9.9 eV against a measured 8.9 (Afanas'ev and Stesmans, 2000), and MgO's barriers on GaN are 2.3 eV for holes and 0.1 for electrons, against a measured 1.2 and 2.8 (Supardan and colleagues, 2019)."], "quench_ps": 13.8, "partly_crystallised": false, "strongest_bragg_peak_of_the_cations": 0.311, "barriers_ev": {"electrons": null, "holes": null}, "r2scan_gap_at_one_k_point_ev": 0.061, "largest_force_left_ev_angstrom": 0.072, "structure_from_learned_potential": {"lattice_angstrom": [[9.228, 5.328, 0.0], [-9.228, 5.328, 0.0], [0.0, 0.0, 47.358]], "sites_fractional": [["Si", 0.9974, 0.4985, 0.5779], ["Si", 0.1644, 0.8307, 0.5787], ["Si", 0.0009, 0.003, 0.5802], ["Si", 0.1677, 0.3366, 0.5793], ["Si", 0.3384, 0.6722, 0.5801], ["Si", 0.3343, 0.1659, 0.5802], ["Si", 0.5008, 0.5048, 0.5812], ["Si", 0.6689, 0.8364, 0.5805], ["Si", 0.5036, 0.0032, 0.576], ["Si", 0.6649, 0.3323, 0.5774], ["Si", 0.8301, 0.6636, 0.5793], ["Si", 0.8352, 0.1693, 0.5782], ["C", 0.1677, 0.6663, 0.5658], ["C", 0.3321, 0.9992, 0.5653], ["C", 0.1681, 0.1681, 0.5665], ["C", 0.3344, 0.5032, 0.5664], ["C", 0.5029, 0.8349, 0.5652], ["C", 0.498, 0.3348, 0.5661], ["C", 0.6668, 0.6688, 0.5662], ["C", 0.835, 0.0016, 0.566], ["C", 0.6698, 0.1689, 0.564], ["C", 0.8321, 0.5001, 0.5647], ["C", 0.9983, 0.8339, 0.5664], ["C", 0.0012, 0.3341, 0.5649], ["Si", 0.1672, 0.6665, 0.5259], ["Si", 0.3326, 0.9999, 0.5256], ["Si", 0.1669, 0.1669, 0.5263], ["Si", 0.3337, 0.5007, 0.5263], ["Si", 0.5005, 0.8328, 0.5257], ["Si", 0.4991, 0.3339, 0.5262], ["Si", 0.6664, 0.6669, 0.5263], ["Si", 0.8335, 0.9999, 0.526], ["Si", 0.6676, 0.1672, 0.5249], ["Si", 0.8329, 0.5002, 0.5254], ["Si", 0.9993, 0.8336, 0.5261], ["Si", 0.0003, 0.3334, 0.5255], ["C", 0.1667, 0.5, 0.5123], ["C", 0.3333, 0.8333, 0.5123], ["C", 0.1667, 1.0, 0.5123], ["C", 0.3333, 0.3333, 0.5123], ["C", 0.5, 0.6667, 0.5123], ["C", 0.5, 0.1667, 0.5123], ["C", 0.6667, 0.5, 0.5123], ["C", 0.8333, 0.8333, 0.5123], ["C", 0.6667, 1.0, 0.5123], ["C", 0.8333, 0.3333, 0.5123], ["C", 0.0, 0.6667, 0.5123], ["C", 0.0, 0.1667, 0.5123], ["Si", 0.1667, 0.5, 0.4723], ["Si", 0.3333, 0.8333, 0.4723], ["Si", 0.1667, 1.0, 0.4723], ["Si", 0.3333, 0.3333, 0.4723], ["Si", 0.5, 0.6667, 0.4723], ["Si", 0.5, 0.1667, 0.4723], ["Si", 0.6667, 0.5, 0.4723], ["Si", 0.8333, 0.8333, 0.4723], ["Si", 0.6667, 1.0, 0.4723], ["Si", 0.8333, 0.3333, 0.4723], ["Si", 0.0, 0.6667, 0.4723], ["Si", 0.0, 0.1667, 0.4723], ["C", 0.1667, 0.6667, 0.459], ["C", 0.3333, 0.0, 0.459], ["C", 0.1667, 0.1667, 0.459], ["C", 0.3333, 0.5, 0.459], ["C", 0.5, 0.8333, 0.459], ["C", 0.5, 0.3333, 0.459], ["C", 0.6667, 0.6667, 0.459], ["C", 0.8333, 0.0, 0.459], ["C", 0.6667, 0.1667, 0.459], ["C", 0.8333, 0.5, 0.459], ["C", 0.0, 0.8333, 0.459], ["C", 0.0, 0.3333, 0.459], ["Si", 0.1667, 0.6667, 0.4192], ["Si", 0.3333, 0.0, 0.4192], ["Si", 0.1667, 0.1667, 0.4192], ["Si", 0.3333, 0.5, 0.4192], ["Si", 0.5, 0.8333, 0.4192], ["Si", 0.5, 0.3333, 0.4192], ["Si", 0.6667, 0.6667, 0.4192], ["Si", 0.8333, 0.0, 0.4192], ["Si", 0.6667, 0.1667, 0.4192], ["Si", 0.8333, 0.5, 0.4192], ["Si", 0.0, 0.8333, 0.4192], ["Si", 0.0, 0.3333, 0.4192], ["C", 1.0, 0.5, 0.406], ["C", 0.1667, 0.8333, 0.406], ["C", 0.0, 0.0, 0.406], ["C", 0.1667, 0.3333, 0.406], ["C", 0.3333, 0.6667, 0.406], ["C", 0.3333, 0.1667, 0.406], ["C", 0.5, 0.5, 0.406], ["C", 0.6667, 0.8333, 0.406], ["C", 0.5, 1.0, 0.406], ["C", 0.6667, 0.3333, 0.406], ["C", 0.8333, 0.6667, 0.406], ["C", 0.8333, 0.1667, 0.406], ["Si", 1.0, 0.5, 0.366], ["Si", 0.1667, 0.8333, 0.366], ["Si", 0.0, 0.0, 0.366], ["Si", 0.1667, 0.3333, 0.366], ["Si", 0.3333, 0.6667, 0.366], ["Si", 0.3333, 0.1667, 0.366], ["Si", 0.5, 0.5, 0.366], ["Si", 0.6667, 0.8333, 0.366], ["Si", 0.5, 1.0, 0.366], ["Si", 0.6667, 0.3333, 0.366], ["Si", 0.8333, 0.6667, 0.366], ["Si", 0.8333, 0.1667, 0.366], ["C", 0.1667, 0.6667, 0.3527], ["C", 0.3333, 0.0, 0.3527], ["C", 0.1667, 0.1667, 0.3527], ["C", 0.3333, 0.5, 0.3527], ["C", 0.5, 0.8333, 0.3527], ["C", 0.5, 0.3333, 0.3527], ["C", 0.6667, 0.6667, 0.3527], ["C", 0.8333, 0.0, 0.3527], ["C", 0.6667, 0.1667, 0.3527], ["C", 0.8333, 0.5, 0.3527], ["C", 0.0, 0.8333, 0.3527], ["C", 0.0, 0.3333, 0.3527], ["H", 0.1667, 0.6667, 0.3301], ["H", 0.3333, 0.0, 0.3301], ["H", 0.1667, 0.1667, 0.3301], ["H", 0.3333, 0.5, 0.3301], ["H", 0.5, 0.8333, 0.3301], ["H", 0.5, 0.3333, 0.3301], ["H", 0.6667, 0.6667, 0.3301], ["H", 0.8333, 0.0, 0.3301], ["H", 0.6667, 0.1667, 0.3301], ["H", 0.8333, 0.5, 0.3301], ["H", 0.0, 0.8333, 0.3301], ["H", 0.0, 0.3333, 0.3301], ["Si", 0.9936, 0.4997, 0.9991], ["Si", 0.1734, 0.8303, 0.9994], ["Si", 0.0006, 0.0038, 0.9996], ["Si", 0.1632, 0.3388, 0.9993], ["Si", 0.3351, 0.6684, 0.9996], ["Si", 0.3297, 0.1643, 0.9985], ["Si", 0.4935, 0.4961, 0.9991], ["Si", 0.6656, 0.8352, 0.9985], ["Si", 0.5028, 0.01, 0.0006], ["Si", 0.6664, 0.3424, 0.9994], ["Si", 0.8412, 0.6739, 0.9984], ["Si", 0.834, 0.1713, 0.9998], ["C", 0.1663, 0.663, 0.0135], ["C", 0.334, 0.0025, 0.0133], ["C", 0.1665, 0.1711, 0.0125], ["C", 0.3323, 0.5018, 0.0134], ["C", 0.5013, 0.8385, 0.0125], ["C", 0.4958, 0.3321, 0.0129], ["C", 0.6659, 0.6675, 0.0113], ["C", 0.8316, 0.0012, 0.0126], ["C", 0.6694, 0.1745, 0.0132], ["C", 0.8319, 0.5052, 0.0136], ["C", 0.0059, 0.8387, 0.0128], ["C", 0.9979, 0.3348, 0.0135], ["Si", 0.1664, 0.6656, 0.0528], ["Si", 0.3332, 0.0006, 0.0529], ["Si", 0.1669, 0.1676, 0.0525], ["Si", 0.3329, 0.5001, 0.0529], ["Si", 0.5002, 0.8341, 0.0527], ["Si", 0.4991, 0.3329, 0.0526], ["Si", 0.6666, 0.6666, 0.052], ["Si", 0.8329, 1.0, 0.0527], ["Si", 0.6674, 0.1685, 0.0529], ["Si", 0.8331, 0.5012, 0.0528], ["Si", 0.0012, 0.8341, 0.0525], ["Si", 0.9998, 0.3337, 0.0529], ["C", 0.1667, 0.5, 0.0663], ["C", 0.3333, 0.8333, 0.0663], ["C", 0.1667, 1.0, 0.0663], ["C", 0.3333, 0.3333, 0.0663], ["C", 0.5, 0.6667, 0.0663], ["C", 0.5, 0.1667, 0.0663], ["C", 0.6667, 0.5, 0.0663], ["C", 0.8333, 0.8333, 0.0663], ["C", 0.6667, 1.0, 0.0663], ["C", 0.8333, 0.3333, 0.0663], ["C", 0.0, 0.6667, 0.0663], ["C", 0.0, 0.1667, 0.0663], ["Si", 0.1667, 0.5, 0.1063], ["Si", 0.3333, 0.8333, 0.1063], ["Si", 0.1667, 1.0, 0.1063], ["Si", 0.3333, 0.3333, 0.1063], ["Si", 0.5, 0.6667, 0.1063], ["Si", 0.5, 0.1667, 0.1063], ["Si", 0.6667, 0.5, 0.1063], ["Si", 0.8333, 0.8333, 0.1063], ["Si", 0.6667, 1.0, 0.1063], ["Si", 0.8333, 0.3333, 0.1063], ["Si", 0.0, 0.6667, 0.1063], ["Si", 0.0, 0.1667, 0.1063], ["C", 0.1667, 0.6667, 0.1197], ["C", 0.3333, 0.0, 0.1197], ["C", 0.1667, 0.1667, 0.1197], ["C", 0.3333, 0.5, 0.1197], ["C", 0.5, 0.8333, 0.1197], ["C", 0.5, 0.3333, 0.1197], ["C", 0.6667, 0.6667, 0.1197], ["C", 0.8333, 0.0, 0.1197], ["C", 0.6667, 0.1667, 0.1197], ["C", 0.8333, 0.5, 0.1197], ["C", 0.0, 0.8333, 0.1197], ["C", 0.0, 0.3333, 0.1197], ["Si", 0.1667, 0.6667, 0.1595], ["Si", 0.3333, 0.0, 0.1595], ["Si", 0.1667, 0.1667, 0.1595], ["Si", 0.3333, 0.5, 0.1595], ["Si", 0.5, 0.8333, 0.1595], ["Si", 0.5, 0.3333, 0.1595], ["Si", 0.6667, 0.6667, 0.1595], ["Si", 0.8333, 0.0, 0.1595], ["Si", 0.6667, 0.1667, 0.1595], ["Si", 0.8333, 0.5, 0.1595], ["Si", 0.0, 0.8333, 0.1595], ["Si", 0.0, 0.3333, 0.1595], ["C", 1.0, 0.5, 0.1727], ["C", 0.1667, 0.8333, 0.1727], ["C", 0.0, 0.0, 0.1727], ["C", 0.1667, 0.3333, 0.1727], ["C", 0.3333, 0.6667, 0.1727], ["C", 0.3333, 0.1667, 0.1727], ["C", 0.5, 0.5, 0.1727], ["C", 0.6667, 0.8333, 0.1727], ["C", 0.5, 1.0, 0.1727], ["C", 0.6667, 0.3333, 0.1727], ["C", 0.8333, 0.6667, 0.1727], ["C", 0.8333, 0.1667, 0.1727], ["Si", 1.0, 0.5, 0.2127], ["Si", 0.1667, 0.8333, 0.2127], ["Si", 0.0, 0.0, 0.2127], ["Si", 0.1667, 0.3333, 0.2127], ["Si", 0.3333, 0.6667, 0.2127], ["Si", 0.3333, 0.1667, 0.2127], ["Si", 0.5, 0.5, 0.2127], ["Si", 0.6667, 0.8333, 0.2127], ["Si", 0.5, 1.0, 0.2127], ["Si", 0.6667, 0.3333, 0.2127], ["Si", 0.8333, 0.6667, 0.2127], ["Si", 0.8333, 0.1667, 0.2127], ["C", 0.1667, 0.6667, 0.226], ["C", 0.3333, 0.0, 0.226], ["C", 0.1667, 0.1667, 0.226], ["C", 0.3333, 0.5, 0.226], ["C", 0.5, 0.8333, 0.226], ["C", 0.5, 0.3333, 0.226], ["C", 0.6667, 0.6667, 0.226], ["C", 0.8333, 0.0, 0.226], ["C", 0.6667, 0.1667, 0.226], ["C", 0.8333, 0.5, 0.226], ["C", 0.0, 0.8333, 0.226], ["C", 0.0, 0.3333, 0.226], ["H", 0.1667, 0.6667, 0.2486], ["H", 0.3333, 0.0, 0.2486], ["H", 0.1667, 0.1667, 0.2486], ["H", 0.3333, 0.5, 0.2486], ["H", 0.5, 0.8333, 0.2486], ["H", 0.5, 0.3333, 0.2486], ["H", 0.6667, 0.6667, 0.2486], ["H", 0.8333, 0.0, 0.2486], ["H", 0.6667, 0.1667, 0.2486], ["H", 0.8333, 0.5, 0.2486], ["H", 0.0, 0.8333, 0.2486], ["H", 0.0, 0.3333, 0.2486], ["Sr", 0.8507, 0.3639, 0.7008], ["In", 0.0588, 0.1668, 0.8148], ["O", 0.6663, 0.2824, 0.8995], ["O", 0.6669, 0.3046, 0.6649], ["Sr", 0.7344, 0.126, 0.8701], ["In", 0.4371, 0.8554, 0.814], ["O", 0.9706, 0.5937, 0.6703], ["O", 0.3154, 0.1501, 0.9637], ["In", 0.0111, 0.1755, 0.6401], ["Sr", 0.792, 0.2863, 0.7853], ["O", 0.375, 0.4304, 0.9035], ["O", 0.9877, 0.4913, 0.6121], ["Sr", 0.1646, 0.5258, 0.645], ["O", 0.5015, 0.5147, 0.6152], ["In", 0.5506, 0.0478, 0.7456], ["O", 0.2101, 0.2176, 0.7519], ["O", 0.9802, 0.3607, 0.8932], ["In", 0.2954, 0.3052, 0.9422], ["In", 0.6831, 0.2102, 0.9406], ["O", 0.9334, 0.5404, 0.7973], ["O", 0.8432, 0.1473, 0.669], ["O", 0.0358, 0.5979, 0.8559], ["O", 0.5624, 0.3803, 0.7855], ["In", 0.534, 0.6816, 0.7184], ["O", 0.1849, 0.2813, 0.6722], ["O", 0.564, 0.7609, 0.813], ["In", 0.5264, 0.3711, 0.8834], ["O", 0.4704, 0.0265, 0.7864], ["O", 0.4973, 0.9395, 0.6614], ["O", 0.8218, 0.7345, 0.8185], ["O", 0.0028, 0.0087, 0.6153], ["In", 0.6715, 0.1369, 0.6416], ["O", 0.9447, 0.0057, 0.7195], ["In", 0.073, 0.4871, 0.825], ["O", 0.6794, 0.702, 0.7522], ["O", 0.0477, 0.3397, 0.7899], ["Sr", 0.4506, 0.1936, 0.8258], ["O", 0.0568, 0.3765, 0.7253], ["O", 0.8401, 0.1747, 0.613], ["O", 0.8284, 0.6517, 0.6138], ["In", 0.2566, 0.4319, 0.7088], ["O", 0.191, 0.0659, 0.8075], ["In", 0.1621, 0.3419, 0.8829], ["O", 0.7419, 0.3268, 0.8376], ["Sr", 0.069, 0.8734, 0.9368], ["O", 0.1599, 0.8258, 0.6133], ["Sr", 0.6705, 0.6265, 0.9354], ["Sr", 0.1179, 0.5918, 0.759], ["In", 0.5714, 0.3931, 0.7414], ["O", 0.8861, 0.0468, 0.7851], ["O", 0.5415, 0.4599, 0.841], ["O", 0.8604, 0.6921, 0.9646], ["Sr", 0.3095, 0.8221, 0.6982], ["O", 0.1592, 0.3508, 0.9647], ["O", 0.9754, 0.489, 0.9658], ["In", 0.7493, 0.8279, 0.7883], ["O", 0.2217, 0.9567, 0.6713], ["O", 0.7331, 0.5628, 0.8879], ["In", 0.8562, 0.4593, 0.8793], ["O", 0.8339, 0.8727, 0.9058], ["O", 0.1621, 0.3401, 0.6138], ["O", 0.4757, 0.4791, 0.9648], ["O", 0.336, 0.1548, 0.6149], ["O", 0.324, 0.8121, 0.9107], ["In", 0.7318, 0.5054, 0.8163], ["In", 0.8439, 0.0163, 0.9386], ["O", 0.791, 0.4814, 0.7363], ["Sr", 0.676, 0.7203, 0.8597], ["O", 0.3423, 0.5908, 0.7432], ["O", 0.3521, 0.6711, 0.965], ["O", 0.4732, 0.9803, 0.8493], ["Sr", 0.2029, 0.1093, 0.7043], ["O", 0.1948, 0.8193, 0.9663], ["In", 0.0173, 0.0037, 0.8809], ["O", 0.513, 0.0162, 0.6102], ["In", 0.3353, 0.963, 0.8836], ["O", 0.9963, 0.0098, 0.965], ["In", 0.2558, 0.0534, 0.7658], ["O", 0.6605, 0.3517, 0.9651], ["O", 0.676, 0.8474, 0.6148], ["In", 0.9944, 0.1832, 0.7492], ["O", 0.3494, 0.6866, 0.6148], ["Sr", 0.4496, 0.3472, 0.6497], ["O", 0.9227, 0.0627, 0.8494], ["O", 0.1847, 0.3711, 0.8391], ["In", 0.8207, 0.4796, 0.6375], ["In", 0.7608, 0.9942, 0.7013], ["O", 0.6617, 0.322, 0.6116], ["O", 0.4689, 0.4481, 0.7098], ["In", 0.3389, 0.975, 0.6355], ["Sr", 0.9813, 0.8212, 0.6473], ["O", 0.1116, 0.8806, 0.8761], ["O", 0.3615, 0.1645, 0.8744], ["O", 0.8305, 0.1704, 0.9647], ["O", 0.3616, 0.6262, 0.6806], ["Sr", 0.0698, 0.794, 0.8262], ["O", 0.4385, 0.1552, 0.7348], ["O", 0.6654, 0.0228, 0.9174], ["O", 0.1003, 0.1668, 0.9113], ["O", 0.546, 0.8916, 0.7204], ["In", 0.5263, 0.758, 0.6467], ["Sr", 0.1483, 0.5576, 0.9343], ["Sr", 0.3866, 0.5031, 0.7926], ["O", 0.1578, 0.8587, 0.7421], ["O", 0.2443, 0.6748, 0.8044], ["O", 0.6813, 0.7839, 0.6829], ["Sr", 0.8922, 0.7398, 0.7265], ["In", 0.48, 0.858, 0.9416], ["O", 0.7727, 0.1586, 0.7381], ["O", 0.5148, 0.0307, 0.9659], ["O", 0.6626, 0.8391, 0.9628]]}, "structure_after_r2scan": {"lattice_angstrom": [[9.228, 5.328, 0.0], [-9.228, 5.328, 0.0], [0.0, 0.0, 47.358]], "sites_fractional": [["Si", 0.9965, 0.4967, 0.5776], ["Si", 0.1598, 0.8262, 0.578], ["Si", 1.0, 0.9986, 0.5794], ["Si", 0.1671, 0.336, 0.5789], ["Si", 0.3372, 0.6709, 0.5797], ["Si", 0.3321, 0.1671, 0.5792], ["Si", 0.5, 0.5056, 0.5808], ["Si", 0.6707, 0.8375, 0.5797], ["Si", 0.5027, 0.001, 0.5771], ["Si", 0.6618, 0.3331, 0.5777], ["Si", 0.8291, 0.6604, 0.5798], ["Si", 0.8371, 0.1693, 0.578], ["C", 0.1668, 0.6645, 0.5657], ["C", 0.3313, 0.9982, 0.5661], ["C", 0.166, 0.1669, 0.5663], ["C", 0.334, 0.5027, 0.5663], ["C", 0.5025, 0.8346, 0.5654], ["C", 0.4959, 0.3354, 0.5659], ["C", 0.6668, 0.668, 0.5665], ["C", 0.8357, 0.0015, 0.5657], ["C", 0.6682, 0.1681, 0.5653], ["C", 0.8308, 0.498, 0.5648], ["C", 0.9958, 0.8303, 0.566], ["C", 0.0013, 0.3337, 0.5647], ["Si", 0.167, 0.666, 0.5256], ["Si", 0.3327, 0.9996, 0.5257], ["Si", 0.1665, 0.1668, 0.5259], ["Si", 0.3336, 0.5005, 0.526], ["Si", 0.5004, 0.833, 0.5256], ["Si", 0.4988, 0.3342, 0.5258], ["Si", 0.6666, 0.6667, 0.5262], ["Si", 0.8338, 1.0, 0.5257], ["Si", 0.6674, 0.167, 0.5253], ["Si", 0.8327, 0.4998, 0.5253], ["Si", 0.9985, 0.8325, 0.5258], ["Si", 0.0003, 0.3332, 0.5252], ["C", 0.1667, 0.5, 0.5123], ["C", 0.3333, 0.8333, 0.5123], ["C", 0.1667, 1.0, 0.5123], ["C", 0.3333, 0.3333, 0.5123], ["C", 0.5, 0.6667, 0.5123], ["C", 0.5, 0.1667, 0.5123], ["C", 0.6667, 0.5, 0.5123], ["C", 0.8333, 0.8333, 0.5123], ["C", 0.6667, 1.0, 0.5123], ["C", 0.8333, 0.3333, 0.5123], ["C", 0.0, 0.6667, 0.5123], ["C", 0.0, 0.1667, 0.5123], ["Si", 0.1667, 0.5, 0.4723], ["Si", 0.3333, 0.8333, 0.4723], ["Si", 0.1667, 1.0, 0.4723], ["Si", 0.3333, 0.3333, 0.4723], ["Si", 0.5, 0.6667, 0.4723], ["Si", 0.5, 0.1667, 0.4723], ["Si", 0.6667, 0.5, 0.4723], ["Si", 0.8333, 0.8333, 0.4723], ["Si", 0.6667, 1.0, 0.4723], ["Si", 0.8333, 0.3333, 0.4723], ["Si", 0.0, 0.6667, 0.4723], ["Si", 0.0, 0.1667, 0.4723], ["C", 0.1667, 0.6667, 0.459], ["C", 0.3333, 0.0, 0.459], ["C", 0.1667, 0.1667, 0.459], ["C", 0.3333, 0.5, 0.459], ["C", 0.5, 0.8333, 0.459], ["C", 0.5, 0.3333, 0.459], ["C", 0.6667, 0.6667, 0.459], ["C", 0.8333, 0.0, 0.459], ["C", 0.6667, 0.1667, 0.459], ["C", 0.8333, 0.5, 0.459], ["C", 0.0, 0.8333, 0.459], ["C", 0.0, 0.3333, 0.459], ["Si", 0.1667, 0.6667, 0.4192], ["Si", 0.3333, 0.0, 0.4192], ["Si", 0.1667, 0.1667, 0.4192], ["Si", 0.3333, 0.5, 0.4192], ["Si", 0.5, 0.8333, 0.4192], ["Si", 0.5, 0.3333, 0.4192], ["Si", 0.6667, 0.6667, 0.4192], ["Si", 0.8333, 0.0, 0.4192], ["Si", 0.6667, 0.1667, 0.4192], ["Si", 0.8333, 0.5, 0.4192], ["Si", 0.0, 0.8333, 0.4192], ["Si", 0.0, 0.3333, 0.4192], ["C", 1.0, 0.5, 0.406], ["C", 0.1667, 0.8333, 0.406], ["C", 0.0, 0.0, 0.406], ["C", 0.1667, 0.3333, 0.406], ["C", 0.3333, 0.6667, 0.406], ["C", 0.3333, 0.1667, 0.406], ["C", 0.5, 0.5, 0.406], ["C", 0.6667, 0.8333, 0.406], ["C", 0.5, 1.0, 0.406], ["C", 0.6667, 0.3333, 0.406], ["C", 0.8333, 0.6667, 0.406], ["C", 0.8333, 0.1667, 0.406], ["Si", 1.0, 0.5, 0.366], ["Si", 0.1667, 0.8333, 0.366], ["Si", 0.0, 0.0, 0.366], ["Si", 0.1667, 0.3333, 0.366], ["Si", 0.3333, 0.6667, 0.366], ["Si", 0.3333, 0.1667, 0.366], ["Si", 0.5, 0.5, 0.366], ["Si", 0.6667, 0.8333, 0.366], ["Si", 0.5, 1.0, 0.366], ["Si", 0.6667, 0.3333, 0.366], ["Si", 0.8333, 0.6667, 0.366], ["Si", 0.8333, 0.1667, 0.366], ["C", 0.1667, 0.6667, 0.3527], ["C", 0.3333, 0.0, 0.3527], ["C", 0.1667, 0.1667, 0.3527], ["C", 0.3333, 0.5, 0.3527], ["C", 0.5, 0.8333, 0.3527], ["C", 0.5, 0.3333, 0.3527], ["C", 0.6667, 0.6667, 0.3527], ["C", 0.8333, 0.0, 0.3527], ["C", 0.6667, 0.1667, 0.3527], ["C", 0.8333, 0.5, 0.3527], ["C", 0.0, 0.8333, 0.3527], ["C", 0.0, 0.3333, 0.3527], ["H", 0.1667, 0.6667, 0.3301], ["H", 0.3333, 0.0, 0.3301], ["H", 0.1667, 0.1667, 0.3301], ["H", 0.3333, 0.5, 0.3301], ["H", 0.5, 0.8333, 0.3301], ["H", 0.5, 0.3333, 0.3301], ["H", 0.6667, 0.6667, 0.3301], ["H", 0.8333, 0.0, 0.3301], ["H", 0.6667, 0.1667, 0.3301], ["H", 0.8333, 0.5, 0.3301], ["H", 0.0, 0.8333, 0.3301], ["H", 0.0, 0.3333, 0.3301], ["Si", 0.9948, 0.4982, 0.9988], ["Si", 0.1742, 0.8292, 0.0001], ["Si", 0.0006, 0.001, 0.9999], ["Si", 0.1656, 0.3345, 0.999], ["Si", 0.3321, 0.6635, 0.0003], ["Si", 0.3307, 0.1607, 0.9994], ["Si", 0.496, 0.4952, 0.999], ["Si", 0.6631, 0.8295, 0.9996], ["Si", 0.5017, 0.0047, 0.0007], ["Si", 0.6665, 0.3376, 0.9994], ["Si", 0.8415, 0.6736, 0.999], ["Si", 0.835, 0.1662, 0.9997], ["C", 0.1646, 0.66, 0.0138], ["C", 0.335, 0.9997, 0.0139], ["C", 0.1665, 0.1676, 0.0126], ["C", 0.3326, 0.498, 0.0133], ["C", 0.499, 0.8339, 0.0128], ["C", 0.4971, 0.33, 0.0128], ["C", 0.666, 0.6642, 0.0119], ["C", 0.8311, 0.9971, 0.0127], ["C", 0.6696, 0.1704, 0.0127], ["C", 0.8317, 0.5023, 0.0131], ["C", 0.0065, 0.8369, 0.0131], ["C", 0.9991, 0.3321, 0.0127], ["Si", 0.166, 0.6652, 0.053], ["Si", 0.3337, 0.0004, 0.0532], ["Si", 0.167, 0.1672, 0.0527], ["Si", 0.333, 0.4994, 0.0529], ["Si", 0.4998, 0.8335, 0.0529], ["Si", 0.4995, 0.3328, 0.0527], ["Si", 0.6666, 0.6659, 0.0524], ["Si", 0.833, 0.9995, 0.0528], ["Si", 0.6676, 0.168, 0.0529], ["Si", 0.8333, 0.5008, 0.0527], ["Si", 0.0016, 0.8342, 0.0528], ["Si", 0.0003, 0.3336, 0.0527], ["C", 0.1667, 0.5, 0.0663], ["C", 0.3333, 0.8333, 0.0663], ["C", 0.1667, 1.0, 0.0663], ["C", 0.3333, 0.3333, 0.0663], ["C", 0.5, 0.6667, 0.0663], ["C", 0.5, 0.1667, 0.0663], ["C", 0.6667, 0.5, 0.0663], ["C", 0.8333, 0.8333, 0.0663], ["C", 0.6667, 1.0, 0.0663], ["C", 0.8333, 0.3333, 0.0663], ["C", 0.0, 0.6667, 0.0663], ["C", 0.0, 0.1667, 0.0663], ["Si", 0.1667, 0.5, 0.1063], ["Si", 0.3333, 0.8333, 0.1063], ["Si", 0.1667, 1.0, 0.1063], ["Si", 0.3333, 0.3333, 0.1063], ["Si", 0.5, 0.6667, 0.1063], ["Si", 0.5, 0.1667, 0.1063], ["Si", 0.6667, 0.5, 0.1063], ["Si", 0.8333, 0.8333, 0.1063], ["Si", 0.6667, 1.0, 0.1063], ["Si", 0.8333, 0.3333, 0.1063], ["Si", 0.0, 0.6667, 0.1063], ["Si", 0.0, 0.1667, 0.1063], ["C", 0.1667, 0.6667, 0.1197], ["C", 0.3333, 0.0, 0.1197], ["C", 0.1667, 0.1667, 0.1197], ["C", 0.3333, 0.5, 0.1197], ["C", 0.5, 0.8333, 0.1197], ["C", 0.5, 0.3333, 0.1197], ["C", 0.6667, 0.6667, 0.1197], ["C", 0.8333, 0.0, 0.1197], ["C", 0.6667, 0.1667, 0.1197], ["C", 0.8333, 0.5, 0.1197], ["C", 0.0, 0.8333, 0.1197], ["C", 0.0, 0.3333, 0.1197], ["Si", 0.1667, 0.6667, 0.1595], ["Si", 0.3333, 0.0, 0.1595], ["Si", 0.1667, 0.1667, 0.1595], ["Si", 0.3333, 0.5, 0.1595], ["Si", 0.5, 0.8333, 0.1595], ["Si", 0.5, 0.3333, 0.1595], ["Si", 0.6667, 0.6667, 0.1595], ["Si", 0.8333, 0.0, 0.1595], ["Si", 0.6667, 0.1667, 0.1595], ["Si", 0.8333, 0.5, 0.1595], ["Si", 0.0, 0.8333, 0.1595], ["Si", 0.0, 0.3333, 0.1595], ["C", 1.0, 0.5, 0.1727], ["C", 0.1667, 0.8333, 0.1727], ["C", 0.0, 0.0, 0.1727], ["C", 0.1667, 0.3333, 0.1727], ["C", 0.3333, 0.6667, 0.1727], ["C", 0.3333, 0.1667, 0.1727], ["C", 0.5, 0.5, 0.1727], ["C", 0.6667, 0.8333, 0.1727], ["C", 0.5, 1.0, 0.1727], ["C", 0.6667, 0.3333, 0.1727], ["C", 0.8333, 0.6667, 0.1727], ["C", 0.8333, 0.1667, 0.1727], ["Si", 1.0, 0.5, 0.2127], ["Si", 0.1667, 0.8333, 0.2127], ["Si", 0.0, 0.0, 0.2127], ["Si", 0.1667, 0.3333, 0.2127], ["Si", 0.3333, 0.6667, 0.2127], ["Si", 0.3333, 0.1667, 0.2127], ["Si", 0.5, 0.5, 0.2127], ["Si", 0.6667, 0.8333, 0.2127], ["Si", 0.5, 1.0, 0.2127], ["Si", 0.6667, 0.3333, 0.2127], ["Si", 0.8333, 0.6667, 0.2127], ["Si", 0.8333, 0.1667, 0.2127], ["C", 0.1667, 0.6667, 0.226], ["C", 0.3333, 0.0, 0.226], ["C", 0.1667, 0.1667, 0.226], ["C", 0.3333, 0.5, 0.226], ["C", 0.5, 0.8333, 0.226], ["C", 0.5, 0.3333, 0.226], ["C", 0.6667, 0.6667, 0.226], ["C", 0.8333, 0.0, 0.226], ["C", 0.6667, 0.1667, 0.226], ["C", 0.8333, 0.5, 0.226], ["C", 0.0, 0.8333, 0.226], ["C", 0.0, 0.3333, 0.226], ["H", 0.1667, 0.6667, 0.2486], ["H", 0.3333, 0.0, 0.2486], ["H", 0.1667, 0.1667, 0.2486], ["H", 0.3333, 0.5, 0.2486], ["H", 0.5, 0.8333, 0.2486], ["H", 0.5, 0.3333, 0.2486], ["H", 0.6667, 0.6667, 0.2486], ["H", 0.8333, 0.0, 0.2486], ["H", 0.6667, 0.1667, 0.2486], ["H", 0.8333, 0.5, 0.2486], ["H", 0.0, 0.8333, 0.2486], ["H", 0.0, 0.3333, 0.2486], ["Sr", 0.8515, 0.3089, 0.6986], ["In", 0.0579, 0.1133, 0.811], ["O", 0.6924, 0.2709, 0.9007], ["O", 0.6721, 0.2587, 0.6626], ["Sr", 0.7391, 0.0889, 0.8707], ["In", 0.4583, 0.8066, 0.8135], ["O", 0.9471, 0.5669, 0.6726], ["O", 0.3186, 0.1424, 0.9647], ["In", 0.0289, 0.1668, 0.6385], ["Sr", 0.8023, 0.2532, 0.7792], ["O", 0.4041, 0.407, 0.902], ["O", 0.989, 0.4887, 0.6119], ["Sr", 0.1657, 0.5255, 0.6439], ["O", 0.5009, 0.5198, 0.6159], ["In", 0.5632, 0.9886, 0.7464], ["O", 0.1979, 0.1511, 0.7472], ["O", 0.0024, 0.3258, 0.8907], ["In", 0.3098, 0.2994, 0.9424], ["In", 0.6838, 0.1909, 0.9417], ["O", 0.9484, 0.4985, 0.7964], ["O", 0.8624, 0.1135, 0.6681], ["O", 0.062, 0.5624, 0.8544], ["O", 0.5722, 0.3343, 0.7844], ["In", 0.5408, 0.6201, 0.7166], ["O", 0.1986, 0.2432, 0.6705], ["O", 0.582, 0.7097, 0.8104], ["In", 0.5466, 0.3412, 0.8798], ["O", 0.5393, 0.9952, 0.789], ["O", 0.5595, 0.8977, 0.666], ["O", 0.838, 0.6897, 0.8155], ["O", 0.0046, 0.9949, 0.6146], ["In", 0.6801, 0.0861, 0.6415], ["O", 0.9422, 0.9443, 0.7104], ["In", 0.0833, 0.4395, 0.8235], ["O", 0.6919, 0.6344, 0.7481], ["O", 0.042, 0.2844, 0.7903], ["Sr", 0.4655, 0.1415, 0.8229], ["O", 0.0589, 0.3257, 0.7244], ["O", 0.8502, 0.1768, 0.6129], ["O", 0.8245, 0.6418, 0.6144], ["In", 0.2572, 0.3856, 0.7066], ["O", 0.2044, 0.0216, 0.8044], ["In", 0.1926, 0.3193, 0.8812], ["O", 0.7529, 0.2926, 0.8385], ["Sr", 0.0809, 0.88, 0.9376], ["O", 0.1481, 0.8147, 0.6127], ["Sr", 0.6883, 0.5531, 0.935], ["Sr", 0.14, 0.5435, 0.7581], ["In", 0.5736, 0.3403, 0.7405], ["O", 0.9052, 0.9812, 0.7789], ["O", 0.5513, 0.4232, 0.8381], ["O", 0.8617, 0.6968, 0.9651], ["Sr", 0.3429, 0.796, 0.696], ["O", 0.166, 0.3407, 0.964], ["O", 0.9778, 0.4884, 0.9651], ["In", 0.7577, 0.7662, 0.7835], ["O", 0.2384, 0.9138, 0.6699], ["O", 0.757, 0.5371, 0.8833], ["In", 0.8776, 0.428, 0.8768], ["O", 0.8431, 0.8611, 0.9048], ["O", 0.1658, 0.3422, 0.6137], ["O", 0.4847, 0.4797, 0.9644], ["O", 0.3302, 0.16, 0.6144], ["O", 0.3208, 0.7759, 0.9105], ["In", 0.7438, 0.4628, 0.8148], ["In", 0.8271, 0.9808, 0.9401], ["O", 0.7911, 0.4114, 0.7367], ["Sr", 0.7049, 0.699, 0.8573], ["O", 0.3545, 0.5251, 0.7428], ["O", 0.3404, 0.6577, 0.9658], ["O", 0.4764, 0.9249, 0.8489], ["Sr", 0.2255, 0.0774, 0.7004], ["O", 0.1985, 0.8202, 0.9671], ["In", 0.0249, 0.979, 0.8793], ["O", 0.5073, 0.0063, 0.6123], ["In", 0.3343, 0.9181, 0.8813], ["O", 0.9973, 0.0071, 0.9651], ["In", 0.2412, 0.9929, 0.7621], ["O", 0.6618, 0.3425, 0.9644], ["O", 0.6801, 0.853, 0.6141], ["In", 0.9834, 0.1116, 0.7417], ["O", 0.3497, 0.683, 0.6147], ["Sr", 0.4707, 0.3431, 0.6489], ["O", 0.919, 0.0099, 0.8457], ["O", 0.1983, 0.3228, 0.8372], ["In", 0.8174, 0.4563, 0.6373], ["In", 0.7464, 0.9273, 0.6936], ["O", 0.6458, 0.3311, 0.6118], ["O", 0.4683, 0.3823, 0.7074], ["In", 0.3247, 0.9774, 0.6312], ["Sr", 0.9688, 0.8052, 0.6478], ["O", 0.1167, 0.8536, 0.8723], ["O", 0.3959, 0.1294, 0.8719], ["O", 0.8329, 0.1578, 0.9644], ["O", 0.3586, 0.5803, 0.6801], ["Sr", 0.0853, 0.7521, 0.8238], ["O", 0.4432, 0.0924, 0.7366], ["O", 0.6591, 0.9986, 0.918], ["O", 0.1417, 0.1446, 0.9079], ["O", 0.5571, 0.8271, 0.7227], ["In", 0.5322, 0.7052, 0.6422], ["Sr", 0.1461, 0.5245, 0.9338], ["Sr", 0.4018, 0.4509, 0.7972], ["O", 0.1626, 0.795, 0.7406], ["O", 0.2642, 0.626, 0.8035], ["O", 0.6784, 0.7086, 0.6789], ["Sr", 0.9016, 0.6718, 0.7194], ["In", 0.4731, 0.8388, 0.9427], ["O", 0.7779, 0.1064, 0.7345], ["O", 0.5122, 0.0189, 0.9657], ["O", 0.6529, 0.8256, 0.9642]]}, "definitions": "The barrier for holes is the channel's valence edge less the insulator's, and that for electrons is the insulator's conduction edge less the channel's. By our own rule, the glass's valence edge passes over one filled level for every 20 anions, which in oxides usually puts it 0.2 to 0.7 eV under the highest, and with nitrogen can put it further. Its conduction edge passes over up to as many empty levels that are spread over fewer than ten atoms.", "notes_on_the_results": {"why_null": "Most of this design's stacks have no gap, so charge can cross their interfaces and pin the line-up. The mean barriers are left null, as are those of each stack with no gap."}, "run_times": ["r²SCAN and HSE06 on the channel's crystal (8 atoms): 8 s on 16 vCPUs (Intel Xeon).", "melt, quench and vibrations of the glass with PET-MAD, 6 runs (115 atoms): 1,625 to 1,977 s each on 4 vCPUs (AMD EPYC).", "r²SCAN relaxation of the glass in the DFT code, 6 runs (115 atoms): 126 to 589 s each on 16 vCPUs (AMD EPYC, Intel Xeon).", "levels of the glass in the DFT code, once with HSE06 and twice with dielectric-dependent PBE0, 6 runs (115 atoms): 417 to 945 s each on 16 vCPUs (AMD EPYC, Intel Xeon).", "melt and quench of the insulator on the channel with PET-MAD, 10 runs (279 atoms): 686 to 2,121 s each on 16 vCPUs (AMD EPYC, Intel Xeon).", "r²SCAN relaxation of the stack in the DFT code, 10 runs (375 atoms): 312 to 957 s each on 16 vCPUs (AMD EPYC, Intel Xeon)."]}